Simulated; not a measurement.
{"formula": "La3Pd2Ge3", "space_group": "Cmcm", "property": "plasma frequency and Fermi velocity", "method": {"name": "r²SCAN", "program": "The DFT code and BoltzTraP2 26.3.1", "known_error": "In our tests on 28 metals, its plasma frequencies missed the measured ones by 13% in the median and were mostly too high, most of all in the magnets Fe and FeSn, at 1.7 and 2.6 times the measured."}, "notes": ["BoltzTraP2 interpolated the bands from 258 irreducible k-points. The sums over the Fermi surface are at 300 K, without spin–orbit coupling. The plasma frequency is Drude's, unscreened. All electrons are taken to have one mean free path λ, which isn't calculated. Correlations that make electrons heavier are left out."], "structure": {"cell": {"a": 4.383, "b": 11.16, "c": 15.781}, "sites": [["La", "4c", 0, 0.0895, 0.25], ["La", "8f", 0, 0.3637, 0.0942], ["Pd", "8f", 0, 0.3463, 0.6193], ["Ge", "4c", 0, 0.8014, 0.25], ["Ge", "8f", 0, 0.0861, 0.0496]], "relaxed_in": "r²SCAN", "starting_structure": "a calculated one from the Alexandria database"}, "values": {"plasma_frequency_eV": 2.05, "rms_fermi_velocity_1e5_m_per_s": 3.07, "resistivity_times_mean_free_path_1e-16_ohm_m2": 38.7, "lowest_plasma_frequency_eV": 1.19, "highest_plasma_frequency_eV": 2.73, "resistivity_times_mean_free_path_along_best_axis_1e-16_ohm_m2": 24.4, "resistivity_times_mean_free_path_along_worst_axis_1e-16_ohm_m2": 92.9}, "ground_state": {"method": "r²SCAN", "program": "dft", "energy_above_hull_meV_per_atom": 0, "magnetic_order": "none"}, "notes_on_the_results": {"notes": ["The plasma frequency is 2.73 eV along a, 1.95 along b and 1.19 along c, with a root mean square of 2.05. On their own k-mesh, these sums have 0.41 states per eV and atom at the Fermi level.", "The resistivity times λ is 24.4 × 10⁻¹⁶ Ω m² along a, 38.6 along b and 92.9 along c, with a harmonic mean of 38.7."]}, "run_times": {"this_property": ["r²SCAN single point with band energies, 5 runs (16 atoms, 120 k-points): from 22 s (bands at 54 k-points) to 73 s (bands at 320 k-points) on 16 vCPUs (AMD EPYC), summing to 4.0 min.", "BoltzTraP2, band interpolation and Boltzmann transport, 3 runs (16 atoms): from 3 s (10 bands, 114 irreducible k-points) to 5 s (12 bands, 258 irreducible k-points) on 4 vCPUs (Intel Xeon), summing to 12 s.", "Together these used 65 vCPU-minutes."]}}